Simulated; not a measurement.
{"formula": "SrHfAs2", "space_group": "R3m", "property": "orbital make-up of the electronic states", "method": {"name": "r²SCAN+rVV10, with Löwdin's projections of the states", "program": "our DFT code", "known_error": "In our tests on 61 crystals, our DFT code and VASP agreed within 0.05 eV on a centre and 1 point on a share nine times in ten, but another choice of orbitals often changes a share by 10 to 60% of itself, and typically moves a centre by 0.1 eV, or by 0.3 for an early metal's d and 0.7 for a metal's p."}, "notes": ["Our DFT code projects the states on free atoms' orbitals, made orthogonal by Löwdin's method, and our own script averages over energy, so counts and shares are approximate.", "A shell's centre is the mean energy of the middle 80% of its filled states, over all its element's atoms, and its marks are the means around their 10% and 90% points. Its count includes its share of the bonds, so a formally empty shell has one too.", "Energies are from the Fermi level, and states are counted down to −17 eV. A shell may have gaps between its marks, so its centre is a mean and needn't be a level. Weight in a distant band can pull a mark far out, and the centre too.", "Densities of states are of both spins, and are converged to about 5%, except beside narrow peaks and in dips. Those at the Fermi level are averaged over about 0.1 eV, so beside a steep edge they take in its tail.", "The rest of the states lies in shells that aren't named, such as most elements' outer s, or in no orbital, as between the atoms. Most metals' empty p shells aren't projected on, so their neighbours' counts and shares take in part of that weight.", "The empty d shell of Sr is projected on for the shares, and not for the counts.", "The d shell of Sr is wide enough to take in part of the neighbours' states, so its weight at the Fermi level can be too high.", "These states are calculated without spin–orbit coupling, which would split Hf 5d."], "structure": {"cell": {"a": 3.972, "c": 21.625}, "sites": [["Sr", "3a", 0, 0, 0], ["Hf", "3a", 0, 0, 0.1707], ["As", "3a", 0, 0, 0.5723], ["As", "3a", 0, 0, 0.7665]], "relaxed_in": "r²SCAN+rVV10", "starting_structure": "a calculated one from the Alexandria database"}, "values": {"filled_shells": {"Hf 5d": {"electrons_per_atom": 2.7, "centre_eV": null, "lower_mark_eV": null, "upper_mark_eV": -1.4}, "As 4s": {"electrons_per_atom": 1.6, "centre_eV": -10.6, "lower_mark_eV": -11.3, "upper_mark_eV": -8.8}, "As 4p": {"electrons_per_atom": 4.2, "centre_eV": -2.55, "lower_mark_eV": -4.2, "upper_mark_eV": -1.1}}, "states_at_the_fermi_level_per_eV_per_atom": 0.13, "mean_states_per_eV_per_atom_in_ranges_from_the_fermi_level": {"−1.5 to 0 eV": 0.35, "−0.3 to 0 eV": 0.13, "0 to 0.3 eV": 0.12, "0 to 1.5 eV": 0.35}, "shares_at_the_fermi_level_percent": {"As 4p": 45, "Hf 5d": 31, "Sr 4d": 20, "the rest": 3}, "states_at_the_fermi_level_per_eV_per_atom_of_its_element": {"Sr 4d": 0.1, "Hf 5d": 0.16, "As 4s": 0.001, "As 4p": 0.12}}, "ground_state": {"method": "r²SCAN+rVV10", "program": "our DFT code", "energy_above_hull_meV_per_atom": 75, "magnetic_order": "none"}, "notes_on_the_results": {"notes": ["Part of Hf 5d lies far down, among the s bands, which pull its lower mark down to −9.0 eV, and can pull its centre too, which comes out at −3.19 eV, so neither is given as a value.", "Within 1.5 eV of the Fermi level the density of states, per eV and atom and averaged over about 0.1 eV, is highest (0.76) at the lower end of that range. Within 1.5 eV of the Fermi level it is lowest (0.11) at +0.05 eV.", "The remaining notes are on the crystal's structure and ground state.", "The crystal lies 75 meV per atom above another structure of this formula, one from Alexandria in space group R-3m."]}, "run_times": {"this_property": ["Our DFT code, r²SCAN+rVV10 single point with density of states, 2 runs (4 atoms, 11×11×11 k-mesh, 19×19×19 k-mesh for the density of states): 22 to 25 s each on 16 vCPUs (AMD EPYC).", "Of these, the runs added for the analysis of the shells (methods run: r²SCAN+rVV10) used 5.9 vCPU-minutes.", "Of these, the runs added for the analysis of the Fermi level (methods run: r²SCAN+rVV10) used 6.7 vCPU-minutes.", "A calculation may also rest on runs that weren't added for it."]}}